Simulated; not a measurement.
{"formula": "KCaP3O9", "space_group": "Pnma", "property": "relaxed structure and formation energy", "method": {"name": "r²SCAN", "program": "dft", "known_error": "On oxides and halides in our tests, it missed measured formation enthalpies by 0.07 eV per atom and volumes by 1% on average. Its competing phases and elements may have used any of our builds. Put on one zero, their energies agreed within 0.13 meV per atom in nine of ten, but about one magnetic run in fifty ended in another state."}, "notes": ["A learned potential took the relaxation's first steps, and DFT finished it. No distortion of lower symmetry was looked for, except any that an order of spins or orbitals brings, so the crystal may be unstable against one.", "The hull is built from a list of measured and predicted phases of these elements, in the same method. Most of those were relaxed by a learned potential and then loosely by DFT, which in a few left the potential's cell as it was.", "A label such as P1 counts that element's sites, in the structure's order.", "The formation energy is relative to bcc K, fcc Ca, black P (measured enthalpies usually start from red P or else from white P, which lies higher) and O₂ molecules.", "The gap in r²SCAN is typically 20 to 30% too narrow, by our tests."], "structure": {"cell": {"a": 9.668, "b": 7.599, "c": 12.377}, "sites": [["K", "4c", 0.0805, 0.25, 0.0812], ["Ca", "4c", 0.4791, 0.25, 0.7168], ["P", "4c", 0.1979, 0.25, 0.5364], ["P", "8d", 0.2476, 0.5543, 0.8473], ["O", "4c", 0.0942, 0.25, 0.6235], ["O", "4c", 0.3054, 0.25, 0.3164], ["O", "4c", 0.3493, 0.25, 0.5597], ["O", "8d", 0.121, 0.049, 0.8738], ["O", "8d", 0.1564, 0.5077, 0.2618], ["O", "8d", 0.1652, 0.0874, 0.456]], "relaxed_in": "r²SCAN", "before_relaxation": {"source": "a calculated one from the Materials Cloud three-dimensional crystals database, as copied in the data set Massive Atomic Diversity", "space_group": "Pnma", "cell": {"a": 9.641, "b": 7.604, "c": 12.357}, "sites": [["K", "4c", 0.0783, 0.25, 0.0807], ["Ca", "4c", 0.4787, 0.25, 0.7162], ["P", "4c", 0.1968, 0.25, 0.5364], ["P", "8d", 0.2479, 0.5536, 0.8467], ["O", "4c", 0.0923, 0.25, 0.6246], ["O", "4c", 0.307, 0.25, 0.316], ["O", "4c", 0.3501, 0.25, 0.5593], ["O", "8d", 0.1203, 0.0507, 0.8743], ["O", "8d", 0.1557, 0.5081, 0.2597], ["O", "8d", 0.1627, 0.0863, 0.4557]]}}, "values": {"formation_energy_eV_per_atom": -2.627, "energy_above_hull_meV_per_atom": 6, "cohesive_energy_eV_per_atom": 5.39, "band_gap_eV": 6.1, "gap_is_direct": false, "least_direct_gap_eV": 6.17, "density_g_per_cm3": 2.31, "volume_Å3_per_atom": 16.24, "magnetic_order": "none", "dimensions_of_bonding": 3, "is_polar": false, "nearest_neighbours_Å": {"P–O": 1.47, "Ca–O": 2.27, "K–O": 2.83}, "neighbours": {"K": "8 O at 2.83 to 3.06 Å [1 more O at 3.63 Å]", "Ca": "6 O at 2.27 to 2.34 Å [CaO₆ octahedron, angles 82 to 105°]", "P1 and P2": "4 O at 1.47 to 1.62 Å", "O1": "1 P at 1.47 Å and 1 Ca at 2.27 Å", "O2": "2 P at 1.62 Å (134° apart) and 1 K at 2.95 Å", "O3 and O5": "1 P at 1.48 to 1.49 Å, 1 Ca at 2.31 to 2.33 Å and 1 K at 2.83 to 3.06 Å", "O4": "1 P at 1.49 Å, 1 Ca at 2.34 Å and 2 K at 3.01 and 3.04 Å", "O6": "2 P at 1.61 and 1.62 Å (122° apart)"}, "shortest_distances_of_other_pairs_Å": {"K–Ca": 3.82}, "lowest_mixture_of_other_formulas": [{"formula": "K2CaP4O12", "space_group": "I-4", "share_of_atoms": 0.679, "formation_energy_eV_per_atom": -2.591, "structure_is_by_analogy": true}, {"formula": "CaP2O6", "space_group": "Cc", "share_of_atoms": 0.321, "formation_energy_eV_per_atom": -2.721}], "energy_above_that_mixture_meV_per_atom": 6}, "measured": ["Measured on KCaP3O9 (P-6c2): volume 14.88 Å³/atom (293 K, diffraction)."], "notes_on_the_results": {"notes": ["Through its 6 O, Ca shares corners with 6 P. Through its 4 O, each P shares corners with 2 Ca and 2 P (P–O–P 122 to 134°). That count leaves out K.", "Another structure of this formula, a measured one (COD 2203237) in space group P-6c2, lies 5 meV per atom below the crystal. That structure has a formation energy of −2.632 eV per atom and 15.0 Å³ per atom, and is listed with 28 atoms in its primitive cell. On its own mesh of k-points, that structure's gap is 5.9 eV in r²SCAN.", "No moments survive from a start with parallel spins.", "The band gap is indirect, from a point near k = (0.33, 0.5, 0.5) to Γ. The least direct gap lies at Γ. Here k is in the reciprocal axes of the conventional cell."]}, "run_times": {"relaxation_and_ground_state": ["The learned potential PET-MAD, first guess at the structure, which DFT may not use (56 atoms): 14 s on 4 vCPUs (Intel Xeon).", "r²SCAN single point, 2 runs (56 atoms): 12 s (12 k-points, spin-polarised) and 15 s (54 k-points) on 16 vCPUs (AMD EPYC).", "r²SCAN relaxation (56 atoms, 12 k-points, 8 steps): 13 s on 16 vCPUs (AMD EPYC).", "r²SCAN single point with band energies, 2 runs (56 atoms, 12 k-points): 13 s (bands at 14 k-points) and 26 s (bands at 48 k-points) on 16 vCPUs (AMD EPYC).", "Together these used 22 vCPU-minutes."]}}